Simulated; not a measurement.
{"series": "Ions by the loss of PH3 from InHₙ(PH3), in the gas", "what_changes": "the number of H ligands, n", "about": "These values are gathered from the members' own records, and the series may have further members that aren't given here. A pair of members is compared in the methods that have both. The methods disagree on it if two put it in opposite orders, each by more than any stated margin, and it's otherwise too close to tell if one is within that margin. Signs are counted likewise. A percentage is null where the mean size is within the margin. Agreement between methods doesn't show that they're right.", "quantities": [{"quantity": "the threshold at 0 K of dissociative ionisation, in eV", "methods_and_checks": ["A threshold is the least energy that an electron has to bring for the parts at rest, with no barrier or resonance calculated, and a negative one means that the step gives out energy. Single points in PySCF, in a triple-zeta basis with diffuse functions (quadruple zeta for CCSD(T)), on ωB97X-D3(BJ) structures, with a shared spin–orbit shift and, unless the value is vertical, zero-point energy. A member may never have been made. Each ion has the lowest form that any start reached. Other isomers weren't searched for, and may lie lower. The check that follows covers only the members that are marked as within it. On 16 measured thresholds of dissociative ionisation (of halomethanes, three hydrides and three carbonyls), ωB97M-V is off by a mean of 0.25 eV (2.1%), which passes the limit of 3% that was set beforehand, as do its trends."], "members": [{"member": "e⁻ + In(PH3) → In⁺ + PH3 + 2 e⁻", "ωB97M-V": 5.77, "PBE0-D3(BJ)": 5.99, "r²SCAN-D4": 6.11, "B2GP-PLYP-D3(BJ)": 5.87, "CCSD(T)": 5.78}, {"member": "e⁻ + InH2(PH3) → InH2⁺ + PH3 + 2 e⁻", "ωB97M-V": 6.95, "PBE0-D3(BJ)": 7.09, "r²SCAN-D4": 7.19, "B2GP-PLYP-D3(BJ)": 7.03, "CCSD(T)": 7.0}, {"member": "e⁻ + InH3(PH3) → InH3⁺ (as loosely held pieces) + PH3 + 2 e⁻", "note": "InH3⁺ has 1 stretched or broken In–H bond (2.45 Å). Without the long bond, its pieces are InH2 (Hirshfeld charge +0.85) and H (Hirshfeld charge +0.15). So this value isn't comparable with an intact ion's.", "ωB97M-V": 10.01, "PBE0-D3(BJ)": 9.9, "r²SCAN-D4": 9.94, "B2GP-PLYP-D3(BJ)": 9.93, "CCSD(T)": 10.0}], "agreement": {"margin": 0.05, "all methods": {"on_each_member's_sign": {"agree": 3, "disagree": 0}, "on_each_pair's_order": {"agree": 3, "disagree": 0}}, "PBE0-D3(BJ) against ωB97M-V": {"on_each_member's_sign": {"agree": 3, "disagree": 0}, "on_each_pair's_order": {"agree": 3, "disagree": 0}, "mean_difference": 0.0833, "mean_absolute_difference_as_percent_of_the_mean_size": 2.1, "mean_absolute_difference_in_changes_between_members_as_percent_of_their_mean_size": 7.8}, "r²SCAN-D4 against ωB97M-V": {"on_each_member's_sign": {"agree": 3, "disagree": 0}, "on_each_pair's_order": {"agree": 3, "disagree": 0}, "mean_difference": 0.17, "mean_absolute_difference_as_percent_of_the_mean_size": 2.9, "mean_absolute_difference_in_changes_between_members_as_percent_of_their_mean_size": 9.7}, "B2GP-PLYP-D3(BJ) against ωB97M-V": {"on_each_member's_sign": {"agree": 3, "disagree": 0}, "on_each_pair's_order": {"agree": 3, "disagree": 0}, "mean_difference": 0.0333, "mean_absolute_difference_as_percent_of_the_mean_size": 1.1, "mean_absolute_difference_in_changes_between_members_as_percent_of_their_mean_size": 4.2}, "CCSD(T) against ωB97M-V": {"on_each_member's_sign": {"agree": 3, "disagree": 0}, "on_each_pair's_order": {"agree": 3, "disagree": 0}, "mean_difference": 0.0167, "mean_absolute_difference_as_percent_of_the_mean_size": 0.3, "mean_absolute_difference_in_changes_between_members_as_percent_of_their_mean_size": 1.4}}}, {"quantity": "the threshold at 0 K of dissociative attachment, with the electron on what remains, in eV", "methods_and_checks": ["A threshold is the least energy that an electron has to bring for the parts at rest, with no barrier or resonance calculated, and a negative one means that the step gives out energy. Single points in PySCF, in a triple-zeta basis with diffuse functions (quadruple zeta for CCSD(T)), on ωB97X-D3(BJ) structures, with a shared spin–orbit shift and, unless the value is vertical, zero-point energy. A member may never have been made. Each ion has the lowest form that any start reached. Other isomers weren't searched for, and may lie lower. Thresholds of attachment aren't checked against measurements."], "members": [{"member": "e⁻ + In(PH3) → In⁻ + PH3", "note": "One determinant may give only part of the spin–orbit lowering of the free In⁻, so thresholds that produce it may be too high.", "ωB97M-V": -0.23, "PBE0-D3(BJ)": -0.21, "r²SCAN-D4": -0.25, "B2GP-PLYP-D3(BJ)": -0.09, "CCSD(T)": -0.27}, {"member": "e⁻ + InH2(PH3) → InH2⁻ + PH3", "ωB97M-V": -1.06, "PBE0-D3(BJ)": -0.93, "r²SCAN-D4": -0.91, "B2GP-PLYP-D3(BJ)": -0.94, "CCSD(T)": -1.09}, {"member": "e⁻ + InH3(PH3) → InH3⁻ + PH3", "ωB97M-V": -0.15, "PBE0-D3(BJ)": -0.15, "r²SCAN-D4": -0.23, "B2GP-PLYP-D3(BJ)": -0.03, "CCSD(T)": -0.17}], "agreement": {"margin": 0.05, "all methods": {"on_each_member's_sign": {"agree": 2, "disagree": 0, "too_close_to_tell": 1}, "on_each_pair's_order": {"agree": 2, "disagree": 0, "too_close_to_tell": 1}}, "PBE0-D3(BJ) against ωB97M-V": {"on_each_member's_sign": {"agree": 3, "disagree": 0}, "on_each_pair's_order": {"agree": 3, "disagree": 0}, "mean_difference": 0.05, "mean_absolute_difference_as_percent_of_the_mean_size": 10.4, "mean_absolute_difference_in_changes_between_members_as_percent_of_their_mean_size": 14.3}, "r²SCAN-D4 against ωB97M-V": {"on_each_member's_sign": {"agree": 3, "disagree": 0}, "on_each_pair's_order": {"agree": 2, "disagree": 0, "too_close_to_tell": 1}, "mean_difference": 0.0167, "mean_absolute_difference_as_percent_of_the_mean_size": 17.4, "mean_absolute_difference_in_changes_between_members_as_percent_of_their_mean_size": 25.3}, "B2GP-PLYP-D3(BJ) against ωB97M-V": {"on_each_member's_sign": {"agree": 2, "disagree": 0, "too_close_to_tell": 1}, "on_each_pair's_order": {"agree": 3, "disagree": 0}, "mean_difference": 0.127, "mean_absolute_difference_as_percent_of_the_mean_size": 26.4, "mean_absolute_difference_in_changes_between_members_as_percent_of_their_mean_size": 2.2}, "CCSD(T) against ωB97M-V": {"on_each_member's_sign": {"agree": 3, "disagree": 0}, "on_each_pair's_order": {"agree": 3, "disagree": 0}, "mean_difference": -0.03, "mean_absolute_difference_as_percent_of_the_mean_size": 6.3, "mean_absolute_difference_in_changes_between_members_as_percent_of_their_mean_size": 2.2}}}]}